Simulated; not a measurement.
{"formula": "CsCeCoSe3", "space_group": "Cmcm", "property": "magnetic ground state among collinear orders", "method": {"name": "r²SCAN+rVV10", "program": "dft", "known_error": "On compounds of Ce, Yb and the actinides in our tests, it told rightly whether a magnet has a net moment or is an antiferromagnet in 29 of 41, and gave moments to 30 of 43 that have no magnetic order. Its competing phases and elements may have used any of our builds. Put on one zero, their energies agreed within 0.13 meV per atom in nine of ten, but about one magnetic run in fifty ended in another state."}, "notes": ["The moments are spins alone, and a site's is that within a sphere whose radius is about 0.4 of its atom's shortest bond.", "A label such as Se1 counts that element's sites, in the structure's order.", "r²SCAN leaves the 4f electron of trivalent Ce at the Fermi level, which can make an insulator a metal. A partly filled 4f shell has several states in r²SCAN, and a calculation can end in one that is up to 0.1 eV per atom above the lowest.", "Plain r²SCAN's moments in the antiferromagnetic metals that we tested were about right where the measured ones are large, but 1 to 2 μB too high where those are about 2 μB or less. Plain r²SCAN also gives moments, small or large, to many metals that have no magnetic order.", "Without a U, r²SCAN+rVV10 can turn an insulating sulfide or selenide with moments into a metal, as r²SCAN did GaV₄S₈ in our tests, though most such metals had no gap in HSE06 either.", "The moment on Ce is the spin alone, without the orbital moment, which opposes the spin and is usually larger."], "caution": "Some of these results are doubtful; see the notes after them.", "structure": {"cell": {"a": 4.198, "b": 15.751, "c": 11.046}, "sites": [["Cs", "4c", 0, 0.2618, 0.25], ["Ce", "4a", 0, 0, 0], ["Co", "4c", 0, 0.5357, 0.25], ["Se", "4c", 0, 0.9458, 0.25], ["Se", "8f", 0, 0.3802, 0.5674]], "relaxed_in": "r²SCAN+rVV10", "starting_structure": "a calculated one from the Alexandria database"}, "values": {"magnetic_order": "antiferromagnetic", "kind_of_order_is_decided_in_this_method": false, "net_moment_μB_per_formula_unit": 0.0, "site_moments_μB": {"Ce": [0.73, -0.73], "Co": [2.28, -2.28], "Se1": [0.08, -0.08], "Se2": [0.06, -0.06]}, "list_of_orders": [{"order": "the ground state's order (spins opposed in none of the Co–Co pairs at 4.20 Å, none at 5.64 Å, all of the Ce–Co pairs at 3.51 Å and none at 7.82 Å)", "energy_meV_per_magnetic_atom": -0.3}, {"order": "Ce opposed to Co (spins opposed in none of the Co–Co pairs at 4.20 Å, none at 5.64 Å, all of the Ce–Co pairs at 3.51 Å and all at 7.82 Å)", "energy_meV_per_magnetic_atom": 0}, {"order": "spins opposed in all of the Co–Co pairs at 4.20 Å, none at 5.64 Å, half of the Ce–Co pairs at 3.51 Å and half at 7.82 Å", "energy_meV_per_magnetic_atom": 13.4}, {"order": "Ce opposed to Co (spins opposed in none of the Co–Co pairs at 4.20 Å, none at 5.64 Å, all of the Ce–Co pairs at 3.51 Å and all at 7.82 Å) with another filling of the orbitals", "energy_meV_per_magnetic_atom": 31}]}, "ground_state": {"method": "r²SCAN+rVV10", "program": "dft", "energy_above_hull_meV_per_atom": 0}, "notes_on_the_results": {"notes": ["By their coarse meshes of k-points, the list's energies can be several meV off.", "The magnetic order is undecided, since the lowest states are too close to rank with confidence. One of them has a net moment of 2.0 μB per formula unit, and the values are for another. Co spins are parallel out to 7.03 Å, and opposed in all of the Co–Co pairs at 8.15 Å and in none at 8.40 Å. Ce spins are parallel out to 6.94 Å, and opposed in all of the Ce–Ce pairs at 8.15 Å and in none at 8.40 Å. The spins form alternating (012) layers, 2.6 Å apart.", "This is the lowest state found from 11 collinear starts. The list's distances and energies, per Ce or Co atom, are from rougher runs with fewer k-points, on the structure relaxed from parallel spins. With the full k-points, and relaxed only where that promised a gain, this state lies 0.3 meV per Ce or Co atom below the state that parallel spins led to. Relaxing this order promised next to no gain, so its structure is the one to which the parallel start relaxed. Some spins of a parallel start turned over by themselves, so there is no relaxed parallel state to compare with. The list leaves out further states, from +19.5 up."]}}